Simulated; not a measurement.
{"material": "amorphous SiO₂/largely crystalline HfO₂ with an oxide layer of 75% V and 25% Sc", "family": "dipole layers between amorphous silica and largely crystalline hafnia", "design": {"dopant": "V", "codopant": "Sc", "share": 25}, "added_cations_1e14_per_cm2": {"Sc": 1.81, "V": 5.44}, "method": "Learned potentials made this structure. NEP89 quenched the two films, and PET-MAD relaxed them, and then, with every mass set to 25 u, melted the middle of the stack at 5000 K, held it at 3200 K for 4.5 ps, cooled it to 1400 K in 9 ps and then to 100 K, and relaxed it. r²SCAN at 500 eV (PAW, Γ point, dipole correction) then relaxed it for up to 12 steps, towards 0.12 eV/Å. Atoms tagged 0 stayed where the potentials put them, and those tagged 2 moved as one body. The undoped stacks' and crystalline oxides' values were calculated beforehand in the DFT code, with the same PAW files. A threshold shift is the vacuum step of a blank, which is the same stack with a layer of HfO₂, less this stack's.", "check_against_measurements": "This method missed its check: for six elements, differences between mean shifts were 0.32 V off, where 0.25 was allowed and predicting no change gives 0.44. That supports a large change's direction, and not its size. The other quantities are unchecked. Measured with Sc alone, in other stacks: −0.05 V for a whole film of its oxide, with fixed charge taken out (Adachi et al., ECS Transactions 11(4), 157, 2007). No measured shift was compared for V.", "limits": "There is no silicon channel, gate metal or fixed charge, and the layer was put at the interface by hand. The potentials have no explicit long-range electrostatics. PET-MAD's energies favour large dipoles more than r²SCAN's do, so it probably exaggerates differences between layers. The slab's free faces can set its gap. The melt's height is fixed by an assumed volume for each oxide, which the added thickness mostly repeats.", "note": "This is one small glass. Its step scatters from glass to glass by 0.6 to 1.2 V, depending on the layer, so only the mean of many is a prediction. A state's shares are as the DFT code divides it among the atoms, and another division would give other shares.", "zero_of_the_shifts": "The blank only adds HfO₂ to HfO₂, which should shift nothing, yet its vacuum step lies 0.26 ± 0.05 V from that of the stack with no layer, for an unknown cause. So the zero of these shifts is unsure by about that much, and those from the blank were mostly more negative than the measured ones. This layer's mean shift is negative from the blank and positive from the stack with no layer, so the calculation doesn't show which way it moves a threshold.", "threshold_shift_of_all_cells_V": {"mean": -0.127, "standard_error": 0.072, "cells": 121, "mean_from_the_stack_with_no_layer": 0.141}, "r2SCAN": {"vacuum_step_hafnia_less_silica_eV": -1.603, "slab_gap_eV": 2.097, "highest_filled_state_shares": {"O": 0.95, "Si": 0.0, "Hf": 0.04, "V": 0.0, "Sc": 0.0}, "lowest_empty_state_shares": {"O": 0.27, "Si": 0.0, "Hf": 0.02, "V": 0.7, "Sc": 0.0}, "threshold_shift_V": -0.019, "largest_force_left_eV_per_angstrom": 0.08, "dopants": {"Sc": {"effective_coordination_number": 4.1, "oxygen_bond_angstrom": 2.031, "share_of_its_oxygens_on_Si": 0.33, "share_of_its_oxygens_on_Hf": 0.22}, "V": {"effective_coordination_number": 4.11, "oxygen_bond_angstrom": 1.742, "share_of_its_oxygens_on_Si": 0.1, "share_of_its_oxygens_on_Hf": 0.43}}, "Si_O_Si_bridges": 45, "oxygens_on_one_Si": 6, "O_O_bonds": 0}, "structure_from_the_learned_potentials": {"cell_angstrom": [10.5, 10.5, 30.0], "elements": "O Si O Si O O O Si Si Si Si O O O O O O O Si O O O O O O O O Si Si O O O Si Si Si Si O O O O O Si O Si Si O O Si O O O Si Si Si O O Si O O O O O O O O O O Si Si O O Si O O O O Hf O Hf O Hf O O O O O O O Hf O O O O Hf O Hf Hf Hf Hf Hf O O O O O O O O Hf Hf O O O O O O O O Hf Hf O O Hf O Hf O O Hf O Hf O Hf O O Hf O Hf O Hf Hf O Hf O O O V O O Sc V O O O O O V O O O O V O O V V O O Sc O O", "tags": "11100011011101111000110011011101001011001111000111100000000100000100000112211211111112122112122122112222121111211122211212222222211211212212112211111111111111111111111111", "positions_angstrom": [[8.319, 5.189, 12.258], [3.155, 2.162, 12.272], [6.123, 2.316, 10.07], [8.991, 2.382, 6.572], [5.299, 9.043, 7.471], [9.316, 6.219, 5.486], [2.331, 1.125, 13.155], [8.691, 1.168, 11.746], [4.609, 7.704, 8.054], [2.107, 4.894, 11.584], [6.049, 2.234, 11.71], [1.686, 10.294, 10.446], [9.418, 9.768, 7.833], [1.288, 6.716, 16.968], [7.155, 5.217, 9.933], [3.038, 6.262, 11.579], [4.39, 5.136, 9.709], [3.86, 3.095, 8.359], [1.38, 1.75, 6.931], [6.755, 5.609, 5.478], [2.791, 3.736, 12.489], [4.543, 7.678, 9.698], [10.026, 8.776, 5.485], [5.055, 3.831, 6.219], [6.294, 3.763, 12.152], [8.623, 1.781, 10.242], [8.08, 2.36, 7.926], [4.43, 6.402, 10.72], [9.701, 5.808, 11.676], [8.821, 2.064, 15.675], [10.437, 7.407, 7.684], [7.137, 1.116, 12.2], [5.292, 5.45, 6.152], [2.692, 6.386, 6.503], [2.606, 0.84, 9.618], [8.342, 5.941, 9.112], [5.712, 6.277, 11.726], [9.66, 5.744, 10.054], [0.071, 2.704, 6.844], [8.96, 0.892, 5.867], [1.972, 4.397, 10.025], [9.935, 2.023, 14.451], [0.611, 5.198, 12.128], [0.424, 9.604, 11.136], [9.948, 10.167, 6.335], [8.339, 5.241, 7.671], [8.464, 3.611, 5.653], [7.363, 1.68, 9.202], [9.512, 10.326, 11.424], [0.134, 0.591, 14.975], [4.721, 1.815, 12.492], [4.161, 2.634, 6.837], [5.199, 0.071, 7.986], [8.218, 5.172, 6.052], [0.951, 0.298, 6.333], [2.693, 2.35, 6.165], [10.4, 7.28, 6.053], [2.547, 5.174, 7.596], [3.906, 0.121, 8.964], [10.476, 8.496, 10.037], [8.208, 7.57, 8.952], [5.4, 6.366, 7.519], [3.919, 6.022, 5.469], [6.625, 0.3, 8.694], [1.715, 1.569, 8.494], [2.985, 1.954, 10.683], [4.995, 1.237, 6.86], [9.597, 8.398, 8.683], [3.162, 4.442, 8.924], [3.12, 7.67, 7.397], [1.366, 6.71, 5.651], [6.862, 5.123, 11.532], [3.21, 5.074, 18.476], [1.917, 9.774, 24.527], [1.918, 6.276, 24.531], [7.235, 6.256, 17.171], [4.11, 4.551, 20.372], [1.915, 2.773, 24.528], [6.727, 9.796, 19.33], [5.85, 4.207, 16.207], [3.985, 1.226, 20.392], [0.242, 6.324, 20.81], [2.98, 9.921, 20.672], [5.467, 6.375, 20.848], [5.406, 8.15, 18.892], [4.322, 4.526, 22.518], [8.011, 0.977, 18.455], [9.572, 4.531, 22.517], [3.068, 8.024, 24.103], [5.511, 9.687, 20.922], [8.225, 9.911, 20.688], [9.575, 8.024, 22.518], [0.822, 9.206, 12.714], [3.064, 1.024, 24.1], [6.843, 1.026, 22.714], [1.575, 6.274, 19.099], [0.482, 9.774, 22.998], [5.733, 6.275, 23.002], [4.052, 8.066, 20.437], [9.311, 8.006, 20.427], [9.569, 1.03, 22.515], [1.597, 4.526, 22.713], [9.608, 9.778, 24.466], [9.606, 2.778, 24.468], [8.254, 6.045, 20.287], [9.61, 6.276, 24.473], [8.168, 2.853, 20.328], [0.231, 4.79, 18.676], [9.696, 0.832, 17.005], [9.628, 4.453, 20.306], [6.847, 4.527, 22.712], [0.262, 9.619, 20.854], [0.123, 2.747, 20.899], [2.699, 8.393, 14.949], [4.318, 1.025, 22.518], [7.169, 6.275, 24.531], [4.359, 9.776, 24.475], [2.932, 6.236, 20.665], [6.615, 2.683, 19.047], [8.314, 1.026, 24.099], [0.045, 7.992, 18.735], [4.359, 6.273, 24.471], [8.318, 8.025, 24.102], [1.602, 8.025, 22.712], [3.065, 4.523, 24.102], [7.166, 2.778, 24.529], [6.849, 8.024, 22.714], [5.729, 2.777, 23.001], [7.168, 9.774, 24.528], [9.339, 1.145, 20.407], [7.898, 8.149, 18.989], [5.73, 9.774, 23.002], [10.386, 7.854, 15.156], [3.001, 2.921, 20.484], [0.479, 2.776, 22.998], [5.696, 4.605, 18.92], [8.316, 4.526, 24.101], [1.593, 1.025, 22.711], [1.543, 9.797, 19.26], [0.481, 6.276, 23.002], [5.52, 2.79, 20.816], [6.651, 6.502, 19.139], [4.324, 8.031, 22.52], [4.356, 2.775, 24.47], [9.537, 7.291, 12.35], [2.667, 1.962, 17.144], [3.985, 6.136, 16.257], [8.592, 9.348, 13.831], [0.661, 4.416, 16.035], [9.862, 8.443, 13.593], [1.807, 5.714, 14.677], [2.601, 8.098, 18.954], [1.067, 9.653, 16.993], [2.988, 0.905, 15.934], [4.28, 2.762, 17.806], [4.231, 4.401, 17.024], [2.863, 3.752, 16.183], [0.946, 2.304, 17.059], [0.019, 0.693, 18.864], [5.524, 0.939, 19.023], [10.475, 8.386, 16.912], [2.708, 0.901, 18.62], [9.074, 9.328, 16.864], [7.617, 4.728, 16.587], [2.532, 6.844, 15.633], [9.069, 4.934, 15.764], [8.035, 3.816, 17.955], [1.952, 10.302, 14.466], [9.462, 1.973, 12.903], [0.42, 3.272, 14.558]]}, "structure_after_r2SCAN": {"cell_angstrom": [10.5, 10.5, 30.0], "elements": "O Si O Si O O O Si Si Si Si O O O O O O O Si O O O O O O O O Si Si O O O Si Si Si Si O O O O O Si O Si Si O O Si O O O Si Si Si O O Si O O O O O O O O O O Si Si O O Si O O O O Hf O Hf O Hf O O O O O O O Hf O O O O Hf O Hf Hf Hf Hf Hf O O O O O O O O Hf Hf O O O O O O O O Hf Hf O O Hf O Hf O O Hf O Hf O Hf O O Hf O Hf O Hf Hf O Hf O O O V O O Sc V O O O O O V O O O O V O O V V O O Sc O O", "tags": "11100011011101111000110011011101001011001111000111100000000100000100000112211211111112122112122122112222121111211122211212222222211211212212112211111111111111111111111111", "positions_angstrom": [[8.308, 5.28, 12.268], [3.239, 2.238, 12.212], [6.178, 2.316, 10.1], [8.991, 2.382, 6.572], [5.299, 9.043, 7.471], [9.316, 6.219, 5.486], [2.368, 1.233, 13.073], [8.782, 1.214, 11.743], [4.609, 7.704, 8.054], [2.117, 4.924, 11.55], [6.126, 2.274, 11.736], [1.691, 10.332, 10.429], [9.418, 9.768, 7.833], [2.027, 7.29, 16.975], [7.15, 5.234, 9.938], [2.999, 6.323, 11.529], [4.382, 5.143, 9.721], [3.86, 3.095, 8.359], [1.38, 1.75, 6.931], [6.755, 5.609, 5.478], [2.925, 3.82, 12.422], [4.551, 7.694, 9.69], [10.026, 8.776, 5.485], [5.055, 3.831, 6.219], [6.318, 3.811, 12.162], [8.662, 1.769, 10.221], [8.08, 2.36, 7.926], [4.414, 6.427, 10.711], [9.725, 5.838, 11.708], [9.233, 2.368, 15.606], [10.437, 7.407, 7.684], [7.248, 1.214, 12.266], [5.292, 5.45, 6.152], [2.692, 6.386, 6.503], [2.622, 0.86, 9.609], [8.342, 5.941, 9.112], [5.691, 6.311, 11.724], [9.652, 5.782, 10.082], [0.071, 2.704, 6.844], [8.96, 0.892, 5.867], [1.963, 4.395, 10.008], [10.244, 2.177, 14.323], [0.616, 5.144, 12.104], [0.445, 9.621, 11.118], [9.948, 10.167, 6.335], [8.339, 5.241, 7.671], [8.464, 3.611, 5.653], [7.386, 1.67, 9.202], [9.545, 10.341, 11.444], [0.468, 0.817, 14.963], [4.784, 1.836, 12.482], [4.161, 2.634, 6.837], [5.199, 0.071, 7.986], [8.218, 5.172, 6.052], [0.951, 0.298, 6.333], [2.693, 2.35, 6.165], [10.4, 7.28, 6.053], [2.547, 5.174, 7.596], [3.906, 0.121, 8.964], [10.474, 8.51, 10.035], [8.208, 7.57, 8.952], [5.4, 6.366, 7.519], [3.919, 6.022, 5.469], [6.625, 0.3, 8.694], [1.715, 1.569, 8.494], [3.052, 1.989, 10.638], [4.995, 1.237, 6.86], [9.597, 8.398, 8.683], [3.162, 4.442, 8.924], [3.12, 7.67, 7.397], [1.366, 6.71, 5.651], [6.86, 5.178, 11.537], [4.142, 5.702, 18.327], [2.74, 10.355, 24.562], [2.74, 6.857, 24.566], [8.101, 6.756, 17.256], [4.997, 5.128, 20.41], [2.738, 3.354, 24.562], [7.504, 10.371, 19.368], [6.406, 4.941, 16.125], [4.776, 1.807, 20.42], [1.086, 6.927, 20.854], [3.766, 10.525, 20.621], [6.284, 6.968, 20.893], [6.19, 8.707, 18.923], [5.145, 5.107, 22.553], [8.708, 1.483, 18.507], [10.394, 5.113, 22.551], [3.89, 8.606, 24.138], [6.289, 10.285, 20.949], [9.007, 10.509, 20.74], [10.398, 8.605, 22.553], [0.923, 9.208, 12.651], [3.887, 1.605, 24.135], [7.665, 1.608, 22.749], [2.353, 6.84, 19.072], [1.304, 10.355, 23.033], [6.555, 6.857, 23.037], [4.84, 8.647, 20.442], [10.12, 8.584, 20.481], [10.391, 1.612, 22.55], [2.42, 5.107, 22.748], [10.431, 10.359, 24.501], [10.429, 3.36, 24.502], [9.092, 6.593, 20.304], [10.432, 6.857, 24.508], [9.046, 3.455, 20.249], [1.049, 5.331, 18.768], [10.251, 1.314, 16.996], [10.484, 5.03, 20.397], [7.669, 5.108, 22.747], [1.075, 10.206, 20.875], [0.959, 3.287, 20.939], [3.098, 8.71, 14.669], [5.141, 1.606, 22.552], [7.992, 6.856, 24.565], [5.182, 10.358, 24.51], [3.764, 6.764, 20.583], [7.439, 3.218, 19.082], [9.136, 1.607, 24.134], [0.816, 8.519, 18.772], [5.182, 6.854, 24.506], [9.141, 8.606, 24.137], [2.424, 8.606, 22.746], [3.887, 5.104, 24.136], [7.988, 3.359, 24.564], [7.672, 8.605, 22.748], [6.551, 3.358, 23.036], [7.99, 10.356, 24.563], [10.17, 1.696, 20.436], [8.669, 8.72, 19.103], [6.552, 10.356, 23.037], [10.894, 8.188, 15.294], [3.85, 3.537, 20.361], [1.302, 3.357, 23.033], [6.595, 5.115, 19.06], [9.139, 5.107, 24.136], [2.416, 1.606, 22.746], [2.311, 10.372, 19.217], [1.304, 6.858, 23.037], [6.341, 3.317, 20.889], [7.474, 7.054, 19.183], [5.146, 8.612, 22.555], [5.178, 3.356, 24.505], [9.693, 7.267, 12.498], [3.163, 2.49, 17.004], [4.35, 6.453, 15.775], [8.931, 9.402, 13.929], [1.051, 4.604, 15.679], [10.16, 8.451, 13.683], [1.954, 6.079, 14.538], [3.375, 8.674, 18.97], [1.763, 10.107, 16.903], [3.456, 1.431, 15.786], [4.874, 3.287, 17.427], [4.725, 4.934, 16.852], [3.156, 4.25, 16.2], [1.377, 2.72, 16.93], [0.705, 1.149, 18.835], [6.226, 1.544, 19.016], [11.139, 8.854, 16.947], [3.362, 1.523, 18.522], [9.733, 9.783, 16.994], [8.167, 5.253, 16.472], [2.867, 7.194, 15.391], [9.521, 5.338, 15.479], [8.617, 4.119, 17.648], [2.332, 10.605, 14.59], [9.632, 2.034, 12.835], [0.781, 3.393, 14.285]]}, "run_times": ["melt and quench of 2 cells with the learned potential PET-MAD, 64 runs (170 atoms): 3,135 to 6,532 s each on 4 vCPUs (AMD EPYC).", "r²SCAN relaxation, 127 runs (170 atoms): 95 to 1,466 s each on 16 vCPUs (AMD EPYC, Intel Xeon).", "HSE06 single point, 4 runs (170 atoms): 606 to 835 s each on 16 vCPUs (AMD EPYC)."]}